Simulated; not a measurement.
{"formula": "CsLi2Br2Cl", "space_group": "Cmcm", "property": "Bader charges", "method": {"name": "r²SCAN+rVV10, with Bader's analysis of the density", "program": "our DFT code", "known_error": "In our tests on over 100 crystals, our DFT code's and VASP's mean charges of an element differed by 0.01 e in the median, and by about 0.3 e at most, in perchlorates, where our DFT code's match a calculation with all the electrons."}, "notes": ["A Bader charge is not an oxidation state: in a salt it's usually smaller, and in an alloy it also counts how the atoms share the space.", "Our own script averages the atoms' charges, and gives any maximum of the density on a bond between two like atoms of a non-metal or metalloid to those atoms.", "The remaining notes are on the crystal's structure and ground state.", "The gap of a halide in r²SCAN+rVV10 is typically 25 to 35% too narrow, by our tests."], "values": {"mean_charges_e": {"Cs": 0.86, "Li": 0.89, "Br": -0.86, "Cl": -0.91}, "mean_basin_volumes_Å3": {"Cs": 39.5, "Li": 3.5, "Br": 43.9, "Cl": 36.4}}, "structure": {"cell": {"a": 9.946, "b": 11.532, "c": 5.955}, "sites": [["Cs", "4c", 0, 0.1721, 0.25], ["Li", "8e", 0.3482, 0, 0], ["Br", "8g", 0.2118, 0.8797, 0.25], ["Cl", "4c", 0, 0.5944, 0.25]], "relaxed_in": "r²SCAN+rVV10", "starting_structure": "a calculated one from the Alexandria database"}, "ground_state": {"method": "r²SCAN+rVV10", "program": "our DFT code", "energy_above_hull_meV_per_atom": 21, "magnetic_order": "none"}, "run_times": {"this_property": ["Our DFT code, r²SCAN+rVV10 single point with Bader charges (12 atoms, 120 k-points): 15 s on 4 vCPUs (AMD EPYC)."]}}